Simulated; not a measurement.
{"formula": "LaAu2Si2", "space_group": "I4/mmm", "property": "shifts of the vibrations at Γ with pressure", "method": {"name": "harmonic modes at Γ, from force constants by perturbation theory in r²SCAN, in cells with 2% less and more volume, with the shape and atoms relaxed", "program": "The DFT code, with our own scripts for the modes and their slopes", "known_error": "In our only test on a metal, Sb, the slope was nearly twice the measured one, while in 14 insulators without moments, half of 62 measured slopes, all under 10 cm⁻¹ per GPa, were met within 0.4."}, "notes": ["A Grüneisen parameter is −d ln ν/d ln V, and a slope is that times the frequency over the bulk modulus, both at zero pressure and 0 K.", "In our tests, two codes' Grüneisen parameters differed by up to 0.15 for lines above 170 cm⁻¹, and mostly by up to 0.4 for those from 90 to 150, and none under 90 was compared. For a line near 90 cm⁻¹ that pressure softens fast, they were −5.9 and −4.4.", "In our tests on 20 non-magnetic metals in r²SCAN, 1.5 times the k-points along each axis changed the highest line's Grüneisen parameter by 3% or less in 18, and by 10 and 14% in the other two.", "The k-points can move a metal's low modes far: in our tests a denser mesh raised one by half in one metal, and made a large imaginary one real in another.", "The values leave out spin–orbit coupling."], "caution": "Some of these results are doubtful; see the notes after them.", "values": {"highest_mode_slope_cm-1_per_GPa": 6.8, "highest_mode_gruneisen_parameter": 1.91, "least_gruneisen_parameter_of_modes_from_50_cm-1": 1.82, "modes": [{"frequency_cm-1": 56, "symmetry": "B1g", "allowed_in": "Raman", "gruneisen_parameter": 4.2, "slope_cm-1_per_GPa": 2.0, "kinetic_energy_and_motion": "Au 100%"}, {"frequency_cm-1": 61, "symmetry": "Eg", "allowed_in": "Raman", "gruneisen_parameter": 3.4, "slope_cm-1_per_GPa": 1.8, "kinetic_energy_and_motion": "Au 92%"}, {"frequency_cm-1": 95, "symmetry": "Eu", "allowed_in": "infrared", "gruneisen_parameter": 2.7, "slope_cm-1_per_GPa": 2.2, "kinetic_energy_and_motion": "La 70%, Au 29%"}, {"frequency_cm-1": 121, "symmetry": "A2u", "allowed_in": "infrared", "gruneisen_parameter": 2.7, "slope_cm-1_per_GPa": 2.8, "kinetic_energy_and_motion": "La 74%, Au 26%"}, {"frequency_cm-1": 194, "symmetry": "A2u", "allowed_in": "infrared", "gruneisen_parameter": 2.48, "slope_cm-1_per_GPa": 4.1, "kinetic_energy_and_motion": "Si 90%"}, {"frequency_cm-1": 217, "symmetry": "Eu", "allowed_in": "infrared", "gruneisen_parameter": 2.67, "slope_cm-1_per_GPa": 5.0, "kinetic_energy_and_motion": "Si 89%"}, {"frequency_cm-1": 262, "symmetry": "Eg", "allowed_in": "Raman", "gruneisen_parameter": 1.82, "slope_cm-1_per_GPa": 4.1, "kinetic_energy_and_motion": "Si 92%"}, {"frequency_cm-1": 415, "symmetry": "A1g", "allowed_in": "Raman", "gruneisen_parameter": 1.91, "slope_cm-1_per_GPa": 6.8, "kinetic_energy_and_motion": "Si 100%; stretches Si–Si"}], "bulk_modulus_GPa": 117, "percent_change_of_axes_for_1_percent_of_volume": {"a": 0.39, "c": 0.23}}, "structure": {"cell": {"a": 4.374, "c": 10.238}, "sites": [["La", "2a", 0, 0, 0], ["Au", "4d", 0, 0.5, 0.25], ["Si", "4e", 0, 0, 0.3844]], "relaxed_in": "r²SCAN", "starting_structure": "a measured one from the Crystallography Open Database"}, "ground_state": {"method": "r²SCAN", "program": "dft", "energy_above_hull_meV_per_atom": 0, "magnetic_order": "none"}, "notes_on_the_results": {"notes": ["If it's really a metal, free electrons largely hide the infrared lines.", "A separate calculation of its harmonic spectrum, by frozen waves, found no imaginary mode at its own wavevectors."]}, "run_times": {"this_property": ["r²SCAN relaxation in a fixed cell, 5 runs (5 atoms, 864 k-points): from 12 s (2 steps) to 18 s (1 step) on 4 vCPUs (Intel Xeon), summing to 80 s.", "r²SCAN DFPT Γ-point phonons with their ground state, 3 runs (5 atoms, 864 k-points): 89 s to 2.3 min each on 16 vCPUs (Intel Xeon), summing to 5.5 min.", "Together these used 94 vCPU-minutes."]}}